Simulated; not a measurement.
{"formula": "Ra2B5O9I", "space_group": "Pnn2", "property": "point defect", "of": {"defect": "I vacancy", "site": ["I", "2b", 0, 0.5, -0.1325]}, "method": {"name": "DD-RSH-CAM supercell at one k-point, with the atoms held where r²SCAN left them after a search in PBEsol, and corrected for its size", "program": "VASP 6.6.1, with our DFT code for the band gap and the permittivities, and pydefect 0.10.1 for the correction", "known_error": "Seven anion vacancies' levels were 0.2 eV from measured ones on average."}, "notes": ["The remaining notes are on the crystal's structure and ground state.", "Nearly all the compounds of Ra from which the hull is built are copies of like elements' compounds, so a missing competing phase is likelier than usual.", "The gap in r²SCAN is typically 20 to 30% too narrow, by our tests.", "With spin–orbit coupling a gap in r²SCAN is usually too narrow, so it needn't be nearer the real one than the gap without."], "caution": "Some of these results are doubtful; see the notes after them.", "structure": {"cell": {"a": 12.027, "b": 11.881, "c": 6.745}, "sites": [["Ra", "4c", 0.0218, 0.2125, 0], ["Ra", "4c", 0.2235, 0.5451, 0.1549], ["B", "4c", 0.0477, 0.7324, 0.4697], ["B", "4c", 0.1763, 0.2963, 0.5], ["B", "4c", 0.216, 0.7156, 0.6782], ["B", "4c", 0.232, 0.8121, 0.3431], ["B", "4c", 0.2571, 0.9851, 0.1334], ["O", "4c", 0.062, 0.2763, 0.418], ["O", "4c", 0.0923, 0.7193, 0.654], ["O", "4c", 0.1212, 0.7542, 0.3134], ["O", "4c", 0.1851, 0.2625, 0.7092], ["O", "4c", 0.1997, 0.4193, 0.4837], ["O", "4c", 0.2168, 0.9342, 0.3009], ["O", "4c", 0.2417, 0.7301, 0.8853], ["O", "4c", 0.2432, 0.0989, 0.0977], ["O", "4c", 0.2326, 0.3, 0.0496], ["I", "2a", 0, 0, 0.6393], ["I", "2b", 0, 0.5, -0.1325]], "relaxed_in": "r²SCAN", "starting_structure": "a guess, made by putting other elements into a known structure and scaling its cell"}, "values": {"host_band_gap_eV": 6.84, "stable_charges": [1, 0, -1], "transition_levels": [{"charges": "+1/0", "above_valence_band_eV": 4.45, "below_conduction_band_eV": 2.39}, {"charges": "0/-1", "above_valence_band_eV": 6.12, "below_conduction_band_eV": 0.72}]}, "ground_state": {"method": "r²SCAN", "program": "our DFT code", "energy_above_hull_meV_per_atom": 8, "magnetic_order": "none"}, "notes_on_the_results": {"notes": ["Charges from +1 to −1 were calculated, in a supercell of 136 atoms whose images lie 13.5 Å apart. There, at one mean-value k-point, away from Γ, VASP relaxed seven defect structures with PBEsol, and then, with r²SCAN, the best at each charge that the defect held. A relaxation stops, often at its first step in the second functional, once it is predicted to gain under 4 meV more in the first or 8 meV in the second, and that gain is counted. One that runs out of steps may have up to 50 meV left. The size correction (after Kumagai and Oba) uses a static permittivity of 6.8 to 7.4 by axis. Of two sites it is on the one that is lowest at a charge of +1, by 0.33 eV in PBEsol. Its other charges were started only there, and on another site its levels may differ.", "VASP then ran DD-RSH-CAM on three of the defect's structures and on the perfect cell, with the atoms held. Those are the states that were stable in r²SCAN or might become so, and the hybrid hasn't tested any other charge. The valence-band top is the perfect cell's highest level, moved by r²SCAN's step from its k-point to the true top, and the gap of 6.8 eV is DD-RSH-CAM's by our DFT code. These values leave out spin–orbit coupling, which narrows the ground state's gap by 0.15 eV. DD-RSH-CAM's share of exact exchange falls from 100% at short range to 32% at long range, which is the inverse of the crystal's electronic permittivity, and is half way between at 0.4 Å.", "As the Fermi level rises through the gap, the defect's charge goes from +1 to 0, then −1. (+1/0) lies 4.45 eV above the valence-band top and 2.39 eV below the conduction-band bottom. (0/−1) lies 6.12 eV above the valence-band top and 0.72 eV below the conduction-band bottom.", "Counting from the valence-band top, the study from r²SCAN's energies, in HSE06's gap of 5.3 eV, has (+1/0) at 3.55 eV; (0/−1) at 5.09 eV. That puts (+1/0) 1.79 eV and (0/−1) 0.26 eV below HSE06's conduction-band bottom.", "At a charge of +1, its 12 nearest O (at first 3.18 to 3.87 Å away) move by up to 0.1 Å outwards and 0.2 Å inwards, its 4 nearest B (at first 3.33 to 3.87 Å away) move by under 0.05 Å on average, and its 4 nearest Ra (at first 3.36 to 3.54 Å away) move by up to 0.1 Å outwards and 0.1 Å inwards. At a charge of 0, with one unpaired electron and 76% of the atoms' spin on four Ra, its 12 nearest O (at first 3.18 to 3.87 Å away) move by under 0.05 Å on average, its 4 nearest B (at first 3.33 to 3.87 Å away) move by under 0.05 Å on average, and its 4 nearest Ra (at first 3.36 to 3.54 Å away) move about 0.15 Å inwards. At a charge of −1, its 12 nearest O (at first 3.18 to 3.87 Å away) move by under 0.05 Å on average, its 4 nearest B (at first 3.33 to 3.87 Å away) move by under 0.05 Å on average, and its 4 nearest Ra (at first 3.36 to 3.54 Å away) move about 0.2 Å inwards.", "In the study in r²SCAN, the last electron at a charge of −1 is bound hardly more deeply, if at all, than one that traps itself in the perfect crystal, which gains 0.52 eV with its self-interaction avoided. So it may belong or pass to the host, and that charge may not be stable. In our tests on nine oxides of Zn, Cd or main-group metals, DD-RSH-CAM's gap was always wider than the measured one, by 0.7 eV on average. So this gap may be too wide, and levels may lie nearer one edge or both than is given.", "The remaining notes are on the crystal's structure and ground state.", "The crystal's relaxation moved far from the starting structure.", "The ground state's band edges weren't searched for again with spin–orbit coupling, so its gap with that may be too wide."]}, "run_times": {"this_property": ["Our DFT code, r²SCAN DFPT permittivity and Born charges with their ground state (68 atoms, 12 k-points, 96-point k-mesh for the field's response in a reduced basis): 9.2 min on 16 vCPUs (AMD EPYC).", "Our DFT code, RPA@r²SCAN dielectric matrix at one q-point with its ground state (68 atoms, 2 k-points, 4,020 empty bands, 100 eV screening cutoff): 14 min on 16 vCPUs (Intel Xeon).", "Our DFT code, DD-RSH-CAM single point (68 atoms, 4 k-points): 4.4 min on 32 vCPUs (Intel Xeon).", "Our DFT code, DD-RSH-CAM's screened stand-in single point with band energies (68 atoms, 4 k-points, bands at 1 k-point): 8.0 min on 32 vCPUs (Intel Xeon).", "Our DFT code, r²SCAN single point (68 atoms, 12 k-points): 42 s on 16 vCPUs (Intel Xeon).", "Our DFT code, HSE06 single point with band energies (68 atoms, 4 k-points, bands at 1 k-point): 6.4 min on 32 vCPUs (Intel Xeon).", "Our DFT code, r²SCAN single point with band energies (68 atoms, 45 k-points, bands at 4 k-points): 2.2 min on 16 vCPUs (Intel Xeon).", "Our DFT code, r²SCAN DFPT Γ-point phonons, permittivity and Born charges with their ground state (68 atoms, 12 k-points, 96-point k-mesh for the field's response in a reduced basis): 90 min on 32 vCPUs (Intel Xeon).", "pydefect, finite-size charge corrections, 8 runs: 2 s each on 4 vCPUs, summing to 16 s.", "Its runs, timed or not, include those on the perfect crystal, and the semilocal search for the defect's structures."]}}